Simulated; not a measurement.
{"formula": "OsSb2", "space_group": "Pnnm", "property": "the gap, split-off energies, and Rashba and valley splittings of an insulator", "method": {"name": "a study of the band edges with spin–orbit coupling, starting from the crystal as relaxed in r²SCAN", "program": "dft", "settings": {"functional": "r2SCAN"}, "run_in": "r²SCAN with spin–orbit coupling", "as_run": ["The DFT code calculated the crystal again in r²SCAN with spin–orbit coupling, self-consistently and with no atom moved."], "in_general": "The DFT code finds the band edges self-consistently with spin–orbit coupling, on the ground state's structure. A Rashba or other linear coefficient is half the slope at which the spins' branches part, from where time reversal joins them. In r²SCAN, split-off energies lie typically 5% under the measurements in Carrier and Wei (arXiv:cond-mat/0403409). One giant Rashba splitting matches Sakano's photoemission (arXiv:1205.3005). The gaps are too narrow. The DFT code gives the levels and spins. Our own scripts take their differences and slopes, and take the crystal field out of a split-off energy by Hopfield's model."}, "notes": ["The DFT code calculated the crystal again in r²SCAN with spin–orbit coupling, self-consistently and with no atom moved.", "The crystal has an inversion, which with time reversal keeps every level twofold, so no band's spins are split."], "structure": {"cell": {"a": 5.967, "b": 6.723, "c": 3.243}, "sites": [["Os", "2a", 0, 0, 0], ["Sb", "4g", 0.1819, 0.3589, 0]], "relaxed_in": "r²SCAN", "starting_structure": "a measured one from the Crystallography Open Database"}, "values": {"band_gap_with_spin–orbit_coupling_in_r²SCAN_in_eV": 0.57, "split-off_energy_of_the_valence_edge_in_r²SCAN_in_eV": null, "spin_splitting_at_the_valence_edge_in_r²SCAN_in_meV": 0, "linear_coefficient_of_the_valence_edge's_spin_splitting_in_r²SCAN_in_eV_Å": 0, "share_of_Rashba's_pattern_in_the_valence_edge's_spins_in_r²SCAN_in_%": 0, "share_of_the_valence_edge's_spins_on_one_axis_in_r²SCAN_in_%": null, "overall_share_of_the_valence_edge's_spins_on_one_axis_in_r²SCAN_in_%": null, "split-off_energy_of_the_conduction_edge_in_r²SCAN_in_eV": null, "spin_splitting_at_the_conduction_edge_in_r²SCAN_in_meV": 0, "linear_coefficient_of_the_conduction_edge's_spin_splitting_in_r²SCAN_in_eV_Å": 0, "share_of_Rashba's_pattern_in_the_conduction_edge's_spins_in_r²SCAN_in_%": 0, "share_of_the_conduction_edge's_spins_on_one_axis_in_r²SCAN_in_%": null, "overall_share_of_the_conduction_edge's_spins_on_one_axis_in_r²SCAN_in_%": null, "valley_splitting_of_the_valence_edge_in_r²SCAN_in_meV": 0}, "notes_on_the_results": {"notes": ["Band gap with the coupling: 0.57 eV, indirect, from a point near k = (0, 0.46, 0.17) to a point near k = (0, 0, 0.25), against 0.50 eV without it. Here k is in the reciprocal axes of the conventional cell.", "Without the coupling, neither edge is a threefold level that lies clear of the other bands, so no split-off energy is given."]}, "run_times": {"this_calculation": ["r²SCAN+SOC single point with band energies (6 atoms, 108 k-points, with a search for the band edges over many further k-points): 6 s on 16 vCPUs (AMD EPYC)."]}}